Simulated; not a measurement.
{"formula": "La4PtPTe2", "space_group": "P2/m", "property": "optical response and colour of a metal", "method": {"name": "r²SCAN+rVV10", "program": "dft", "known_error": "In our tests on 21 metals, its reflectance near 633 nm missed the measured one by 4 percentage points in the median, but by 19 to 28 in copper, TiN and AuAl₂, and in an earlier test by 38 in VN."}, "notes": ["The spectrum is that of independent particles, without local fields or spin–orbit coupling. The free electrons' damping isn't calculated, but taken as 0.1 eV. The transitions between bands are smeared by 0.1 eV, and their lifetimes, which would smooth peaks and dips, are left out.", "A reflectance is a flat surface's at normal incidence, and the colour is that of its mirror reflection in daylight. They and ε are means over polarisations. The film is free-standing and has that mean ε, and the sunlight is AM1.5G. The sphere is far smaller than the wavelength, and a value for a range is a mean over photon energy.", "r²SCAN+rVV10 misplaces the f levels of La, so the transitions from or to them are unreliable.", "The lowest plasmon is taken as the first energy at which ε₁ rises through zero with an ε₂ under 2, or under 5 if that zero is sharp. The strongest peak of energy loss can lie far higher. Over 8 eV ε₁ often grazes zero, so the plasmon can be many eV wide, and another zero could have counted. Its energy hasn't been tested against measurement."], "structure": {"cell": {"a": 7.698, "b": 4.306, "c": 7.862, "beta": 109.2}, "sites": [["La", "2m", 0.2665, 0, 0.7768], ["La", "2n", 0.2321, 0.5, 0.2127], ["Pt", "1a", 0, 0, 0], ["P", "1e", 0.5, 0.5, 0], ["Te", "1f", 0, 0.5, 0.5], ["Te", "1g", 0.5, 0, 0.5]], "relaxed_in": "r²SCAN+rVV10", "starting_structure": "a calculated one from the Alexandria database"}, "values": {"unscreened_plasma_energy_of_free_electrons_eV": 2.25, "least_unscreened_plasma_energy_over_polarisations_eV": 1.73, "polarisation_of_plasmon_and_onset": "in the direction in which the crystal conducts best", "lowest_plasmon_eV": 13.89, "interband_onset_eV": null, "reflectance_percent": {"450 nm": 32, "550 nm": 28, "633 nm": 24, "650 nm": 24}, "permittivity_at_633_nm": {"ε1": 6.2, "ε2": 4.1}, "interband_ε2": {"0.5 eV": 32, "0.75 eV": 15, "1 eV": 8.8, "1.25 eV": 6.1, "1.5 eV": 4.3, "2 eV": 3.9, "3 eV": 7.4, "5 eV": 8.3}, "colour_CIELAB": {"L*": 59, "a*": -3, "b*": -6, "C*": 7}, "sunlight_absorbed_by_an_opaque_piece_percent": 66, "daylight_through_a_10_nm_film_percent": 57, "width_of_hyperbolic_range_eV": 0.0, "absorption_of_a_small_sphere_in_water_um2_per_um3": {"400 to 700 nm": 8.7, "700 to 1350 nm": 12}, "mean_interband_ε2_from_800_to_2500_nm": 11}, "ground_state": {"method": "r²SCAN+rVV10", "program": "dft", "energy_above_hull_meV_per_atom": 56, "magnetic_order": "none"}, "notes_on_the_results": {"notes": ["The free electrons' plasma energy is 2.25 eV (2.7 along b, 2.3 at 48° from c and 1.7 at 29° from a). The plasmon is given for light polarised in the direction in which the crystal conducts best. That polarisation's ε₁ first rises through zero at 1.39 eV, but with an ε₂ of 4.5 that is too damped to count as a plasmon. With such a loss a zero counts only if its width is under a fifth of its energy, and this one's width is 0.62 eV. The lowest zero that is sharp, or has little loss, is the plasmon at 13.89 eV.", "Up to 8 eV, the mean ε₂ of the transitions between bands has a local peak of 12 at 4.1 eV. For light polarised in the direction in which the crystal conducts best, the ε₂ of the transitions between bands is already over 1 at 0.3 eV, the lowest energy that is looked at, so no onset is given. A clear window, in which it stays under 1 just above the plasmon, is looked for only where the plasmon lies under 5 eV.", "At 633 nm, depending on the polarisation, the reflectance runs from 21 to 26%, a contrast of 5 points.", "Between 0.5 and 5 eV, a small sphere of it in water absorbs with its most prominent peak at 1.13 eV, where its cross-section for each volume is 16 μm² per μm³ and ε is −2.0 + 4.1i for the polarisation that absorbs most. By 5 eV that cross-section has risen further, to 44. The sphere's plasmon needs ε₁ near −3.5 and a small ε₂.", "From 0.72 eV to 1.38 eV, ε₁ is negative for one polarisation and positive for another, and that is the widest of several such stretches. But to count as hyperbolic it has to be larger in size than ε₂ in both, and no such range is 0.05 eV wide. Within that stretch it comes nearest at 1.20 eV, where ε is −3.6 + 7.1i along b and 4.6 + 9.4i at 29° from a."]}, "run_times": {"this_property": ["r²SCAN+rVV10 single point with independent-particle optics (8 atoms, 250 k-points, 171 bands, k·p interpolation between the k-points): 63 s on 16 vCPUs (AMD EPYC)."]}}